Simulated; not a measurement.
{"material": "amorphous B₀.₉Hf₀.₁O₁.₅₅ on Si", "family": "amorphous insulators on silicon, germanium and other cubic channels", "design": {"channel": "Si", "host": "B", "guest": "Hf", "share": 0.1, "nitrogen": 0}, "what": "one periodic stack of amorphous B₀.₉Hf₀.₁O₁.₅₅ and Si(001), with two interfaces", "formula": "Hf5B50O101Si88", "method": "A stack is periodic, with two abrupt interfaces on Si(001), and has no native oxide, interlayer, hydrogen or fixed charge. The insulator has just enough extra anions to take the electrons of the faces' cut bonds. The insulator was melted and quenched between the faces by the learned potential PET-MAD, with every mass set to 25 u, under restraints that keep the channel whole, its back bonds free of anions, the anions apart and the film unpolarised. Then r²SCAN relaxed it for up to about eight steps at one k-point, with the channel's inner planes held, and lined up the two sides by the potentials at their atoms. The insulator's edges are medians over 6 cells of the glass alone, which PET-MAD quenched and r²SCAN relaxed. They are from PBE0 with 1/ε∞ of exact exchange, in one snapshot of PET-MAD's zero-point and 300 K vibrations. The channel's edges are HSE06's at r²SCAN's lattice, with the valence edge raised as spin–orbit coupling raises r²SCAN's. The code is our DFT code, but for the channel's lattice and spin–orbit shift and the glass's ε∞, which are VASP's.", "check_against_measurements": {"summary": "This method failed its check, against internal photoemission from one group on 12 channels and photoemission from seven groups on silicon. Between channels, a change in the insulator's conduction edge over the channel's valence edge was 0.68 eV off (root mean square), where 0.5 was allowed and predicting no change gives 0.70. A change of insulator was 0.69 eV off for electrons, against 0.64, and 0.87 for holes, against 0.92. Without silica, both were about twice as far off as predicting no change. Against internal photoemission, the conduction edges of insulators other than silica lay 0.5 eV too low on silicon, on average, and 0.5 eV too high on germanium. Barriers for holes were 0.7 eV too high on average, and Al₂O₃'s and HfO₂'s on silicon 0.9 to 2.3 eV too high. Nine of the alloy channels weren't compared, SiGe among them. The channel's gap, which the barrier for electrons subtracts, is unchecked, as are the density, the permittivity and the bonds.", "properties": {}}, "caveats": ["The potential feels no long-range field, and it sets where the ions near the interface end up, and so the interface's dipole. Melting eight pairs again in r²SCAN moved their mean barriers by up to 0.7 eV, and the standard errors leave that out.", "A stack has a gap if r²SCAN gives it over 0.3 eV at its one k-point. The others are averaged in, and the mean is unsound if they are the majority.", "By our own rule, a cell is partly crystallised if its cations' strongest Bragg peak is over half a perfect crystal's. Glassy ones have 0.15 to 0.4 of it, and some lie between.", "The hybrid's gaps of these glasses can miss those of real films by about 2 eV either way. Silica's is 9.9 eV against a measured 8.9 (Afanas'ev and Stesmans, 2000)."], "this_stack": {"electron_barrier_ev": 2.895, "hole_barrier_ev": 5.457, "r2scan_gap_at_one_k_point_ev": 1.182}, "mean_of_all_stacks": {"electron_barrier_ev": 2.828, "hole_barrier_ev": 5.524, "percent_with_a_gap": 100.0}, "partly_crystallised": false, "strongest_bragg_peak_of_the_cations": 0.183, "mean_atom_of_the_channel_faces": {"bonds_to_insulator_anions": 2.0, "bonds_to_insulator_cations": 0.0, "bonds_along_the_face": 0.0, "share_with_under_four_bonds": 0.0}, "largest_force_left_ev_angstrom": 0.359, "quench_ps": 13.8, "structure_from_learned_potential": {"lattice_angstrom": [[10.88, 0.0, 0.0], [0.0, 10.88, 0.0], [0.0, 0.0, 34.329]], "sites_fractional": [["Si", 0.9802, 0.975, 0.3972], ["Si", 0.2637, 0.271, 0.394], ["Si", 0.025, 0.5254, 0.3968], ["Si", 0.2348, 0.7297, 0.4004], ["Si", 0.5096, 0.0309, 0.3952], ["Si", 0.7251, 0.225, 0.3973], ["Si", 0.485, 0.4702, 0.3984], ["Si", 0.7739, 0.7713, 0.395], ["Si", 0.1204, 0.3779, 0.3565], ["Si", 0.3727, 0.1308, 0.3541], ["Si", 0.1274, 0.8705, 0.3585], ["Si", 0.38, 0.6248, 0.3604], ["Si", 0.6278, 0.3725, 0.3571], ["Si", 0.8734, 0.1214, 0.3587], ["Si", 0.6223, 0.8793, 0.359], ["Si", 0.8798, 0.6279, 0.3569], ["Si", 0.9967, 0.2486, 0.3183], ["Si", 0.2482, 0.9982, 0.3178], ["Si", 0.003, 0.7514, 0.3167], ["Si", 0.2529, 0.5022, 0.3181], ["Si", 0.5014, 0.2535, 0.3159], ["Si", 0.7488, 0.9994, 0.3176], ["Si", 0.5004, 0.7506, 0.319], ["Si", 0.7521, 0.5008, 0.3182], ["Si", 0.125, 0.125, 0.2773], ["Si", 0.375, 0.375, 0.2773], ["Si", 0.125, 0.625, 0.2773], ["Si", 0.375, 0.875, 0.2773], ["Si", 0.625, 0.125, 0.2773], ["Si", 0.875, 0.375, 0.2773], ["Si", 0.625, 0.625, 0.2773], ["Si", 0.875, 0.875, 0.2773], ["Si", 0.0, 0.0, 0.2377], ["Si", 0.25, 0.25, 0.2377], ["Si", 0.0, 0.5, 0.2377], ["Si", 0.25, 0.75, 0.2377], ["Si", 0.5, 0.0, 0.2377], ["Si", 0.75, 0.25, 0.2377], ["Si", 0.5, 0.5, 0.2377], ["Si", 0.75, 0.75, 0.2377], ["Si", 0.125, 0.375, 0.1981], ["Si", 0.375, 0.125, 0.1981], ["Si", 0.125, 0.875, 0.1981], ["Si", 0.375, 0.625, 0.1981], ["Si", 0.625, 0.375, 0.1981], ["Si", 0.875, 0.125, 0.1981], ["Si", 0.625, 0.875, 0.1981], ["Si", 0.875, 0.625, 0.1981], ["Si", 0.0, 0.25, 0.1585], ["Si", 0.25, 0.0, 0.1585], ["Si", 0.0, 0.75, 0.1585], ["Si", 0.25, 0.5, 0.1585], ["Si", 0.5, 0.25, 0.1585], ["Si", 0.75, 0.0, 0.1585], ["Si", 0.5, 0.75, 0.1585], ["Si", 0.75, 0.5, 0.1585], ["Si", 0.125, 0.125, 0.1188], ["Si", 0.375, 0.375, 0.1188], ["Si", 0.125, 0.625, 0.1188], ["Si", 0.375, 0.875, 0.1188], ["Si", 0.625, 0.125, 0.1188], ["Si", 0.875, 0.375, 0.1188], ["Si", 0.625, 0.625, 0.1188], ["Si", 0.875, 0.875, 0.1188], ["Si", 0.9935, 0.0016, 0.079], ["Si", 0.2571, 0.2469, 0.0779], ["Si", 0.0024, 0.4946, 0.078], ["Si", 0.2506, 0.7504, 0.0801], ["Si", 0.5043, 0.994, 0.0794], ["Si", 0.751, 0.249, 0.0794], ["Si", 0.4975, 0.4989, 0.0803], ["Si", 0.7569, 0.7413, 0.0797], ["Si", 0.1307, 0.3714, 0.0379], ["Si", 0.3833, 0.1143, 0.0387], ["Si", 0.1145, 0.8658, 0.0424], ["Si", 0.3762, 0.626, 0.0411], ["Si", 0.6187, 0.3687, 0.0423], ["Si", 0.8689, 0.1266, 0.0375], ["Si", 0.628, 0.8621, 0.0422], ["Si", 0.8746, 0.6148, 0.0376], ["Si", 0.0263, 0.2234, 0.0002], ["Si", 0.2253, 0.0062, 0.0069], ["Si", 0.0205, 0.7218, 0.9996], ["Si", 0.2347, 0.524, 0.0014], ["Si", 0.5032, 0.246, 0.9984], ["Si", 0.7522, 0.9789, 0.0022], ["Si", 0.5233, 0.7225, 0.001], ["Si", 0.7221, 0.506, 0.0021], ["O", 0.6463, 0.9024, 0.8891], ["Hf", 0.5671, 0.0322, 0.919], ["O", 0.9211, 0.6413, 0.8225], ["B", 0.2736, 0.2263, 0.836], ["B", 0.7575, 0.846, 0.8869], ["O", 0.979, 0.7111, 0.6539], ["O", 0.1117, 0.0935, 0.625], ["B", 0.2775, 0.9957, 0.9318], ["B", 0.2905, 0.1507, 0.6793], ["O", 0.2212, 0.245, 0.4401], ["O", 0.255, 0.8445, 0.8034], ["B", 0.6328, 0.7927, 0.7181], ["B", 0.5512, 0.5197, 0.9052], ["O", 0.8981, 0.071, 0.6307], ["B", 0.1472, 0.0042, 0.6511], ["O", 0.7377, 0.9544, 0.4971], ["O", 0.9587, 0.971, 0.4968], ["O", 0.839, 0.2427, 0.9089], ["O", 0.5938, 0.8456, 0.4607], ["O", 0.4153, 0.9955, 0.4287], ["O", 0.6242, 0.8593, 0.6843], ["O", 0.1174, 0.6758, 0.7919], ["B", 0.843, 0.0224, 0.503], ["B", 0.6135, 0.9405, 0.4893], ["O", 0.1531, 0.7354, 0.6963], ["O", 0.6573, 0.6761, 0.4984], ["O", 0.2713, 0.9385, 0.9675], ["B", 0.1576, 0.2455, 0.7317], ["B", 0.3392, 0.4521, 0.8476], ["B", 0.9972, 0.1264, 0.6129], ["O", 0.8039, 0.4366, 0.5809], ["Hf", 0.6842, 0.3231, 0.9209], ["O", 0.226, 0.1381, 0.8595], ["O", 0.0095, 0.0502, 0.8033], ["O", 0.2722, 0.3461, 0.8479], ["B", 0.2751, 0.6661, 0.8773], ["O", 0.9668, 0.4647, 0.4362], ["O", 0.9931, 0.266, 0.9564], ["O", 0.0935, 0.8909, 0.6503], ["Hf", 0.5031, 0.3878, 0.4939], ["O", 0.8026, 0.9708, 0.7022], ["O", 0.6198, 0.483, 0.6136], ["O", 0.6565, 0.9992, 0.9672], ["O", 0.5776, 0.2119, 0.9578], ["O", 0.6235, 0.6149, 0.9901], ["B", 0.1461, 0.1273, 0.8898], ["O", 0.7834, 0.2852, 0.4368], ["O", 0.7262, 0.8132, 0.7442], ["B", 0.3464, 0.6605, 0.51], ["O", 0.3545, 0.662, 0.6937], ["B", 0.0777, 0.7797, 0.6678], ["O", 0.1803, 0.9844, 0.4877], ["O", 0.027, 0.4766, 0.7967], ["O", 0.5266, 0.6399, 0.907], ["B", 0.0622, 0.9951, 0.4748], ["B", 0.0222, 0.5987, 0.803], ["O", 0.1903, 0.7255, 0.8554], ["B", 0.3129, 0.8872, 0.7707], ["B", 0.8206, 0.4736, 0.7098], ["O", 0.0793, 0.4553, 0.4962], ["B", 0.2712, 0.7448, 0.7094], ["O", 0.5626, 0.2833, 0.8229], ["O", 0.5107, 0.9894, 0.5032], ["O", 0.9824, 0.2159, 0.5853], ["B", 0.6878, 0.4299, 0.7626], ["B", 0.4814, 0.2691, 0.6636], ["O", 0.3691, 0.375, 0.4014], ["O", 0.41, 0.2385, 0.478], ["O", 0.6311, 0.3387, 0.7409], ["O", 0.6463, 0.4663, 0.8867], ["O", 0.3902, 0.0163, 0.9165], ["O", 0.1059, 0.1409, 0.7475], ["B", 0.9048, 0.6139, 0.6606], ["Hf", 0.349, 0.9191, 0.4769], ["O", 0.9475, 0.8602, 0.8251], ["O", 0.6369, 0.467, 0.7963], ["B", 0.551, 0.1806, 0.8444], ["O", 0.7264, 0.6946, 0.4337], ["O", 0.2406, 0.241, 0.7023], ["B", 0.4383, 0.7106, 0.9249], ["O", 0.3, 0.5446, 0.8714], ["Hf", 0.834, 0.2634, 0.5582], ["B", 0.5689, 0.6344, 0.5217], ["B", 0.4002, 0.0815, 0.802], ["O", 0.1277, 0.36, 0.7466], ["O", 0.5471, 0.7042, 0.7256], ["O", 0.3913, 0.3367, 0.9829], ["B", 0.7772, 0.326, 0.4738], ["B", 0.5478, 0.4056, 0.8163], ["B", 0.6631, 0.3216, 0.7028], ["O", 0.467, 0.7692, 0.9593], ["O", 0.7613, 0.3858, 0.6872], ["O", 0.5953, 0.6094, 0.56], ["B", 0.959, 0.2329, 0.9192], ["O", 0.8361, 0.1386, 0.5166], ["O", 0.5329, 0.4753, 0.4433], ["O", 0.1313, 0.6225, 0.4113], ["B", 0.9552, 0.9408, 0.7949], ["O", 0.1293, 0.1159, 0.9963], ["B", 0.1987, 0.4894, 0.4954], ["B", 0.7084, 0.9507, 0.6759], ["B", 0.3007, 0.2867, 0.4676], ["B", 0.4776, 0.6515, 0.6969], ["O", 0.6189, 0.1259, 0.4104], ["B", 0.5353, 0.4841, 0.6467], ["O", 0.3842, 0.991, 0.7752], ["O", 0.7365, 0.1737, 0.5964], ["O", 0.7842, 0.764, 0.8582], ["O", 0.5935, 0.2461, 0.6804], ["O", 0.9827, 0.7546, 0.9542], ["O", 0.0188, 0.2632, 0.7981], ["B", 0.8959, 0.8434, 0.9494], ["O", 0.2889, 0.4036, 0.4863], ["O", 0.0436, 0.1979, 0.8921], ["O", 0.9126, 0.918, 0.7584], ["O", 0.8681, 0.901, 0.9842], ["O", 0.519, 0.4028, 0.5541], ["O", 0.4556, 0.5873, 0.5078], ["O", 0.4867, 0.4308, 0.9283], ["O", 0.3271, 0.1858, 0.8021], ["B", 0.0427, 0.15, 0.782], ["O", 0.6927, 0.0182, 0.6433], ["O", 0.8757, 0.8727, 0.4099], ["O", 0.0433, 0.0303, 0.436], ["O", 0.3007, 0.5091, 0.9576], ["O", 0.8449, 0.8731, 0.9151], ["B", 0.5716, 0.4931, 0.5734], ["O", 0.29, 0.7834, 0.44], ["O", 0.5969, 0.1793, 0.8822], ["O", 0.7516, 0.4254, 0.9637], ["O", 0.2345, 0.6021, 0.5073], ["O", 0.6757, 0.3282, 0.4969], ["B", 0.1858, 0.748, 0.8159], ["B", 0.0584, 0.3691, 0.7799], ["O", 0.1271, 0.621, 0.992], ["B", 0.8137, 0.9005, 0.7351], ["O", 0.8831, 0.3719, 0.4926], ["O", 0.4949, 0.0776, 0.8294], ["O", 0.907, 0.5508, 0.6951], ["O", 0.543, 0.5818, 0.6699], ["O", 0.3105, 0.8286, 0.736], ["B", 0.7613, 0.5019, 0.6101], ["B", 0.3924, 0.4259, 0.955], ["O", 0.4471, 0.4702, 0.8281], ["O", 0.1687, 0.0389, 0.9172], ["O", 0.7909, 0.4863, 0.7483], ["O", 0.2405, 0.0351, 0.6759], ["B", 0.9791, 0.4311, 0.4739], ["O", 0.3283, 0.7305, 0.9076], ["O", 0.3607, 0.7789, 0.5163], ["B", 0.6583, 0.7392, 0.4634], ["B", 0.7753, 0.0894, 0.6232], ["B", 0.8847, 0.7547, 0.8345], ["O", 0.8131, 0.5836, 0.6339], ["O", 0.4583, 0.3875, 0.6503], ["O", 0.3979, 0.1778, 0.6605]]}, "structure_after_r2scan": {"lattice_angstrom": [[10.88, 0.0, 0.0], [0.0, 10.88, 0.0], [0.0, 0.0, 34.329]], "sites_fractional": [["Si", 0.9788, 0.9756, 0.3958], ["Si", 0.2658, 0.273, 0.3926], ["Si", 0.0281, 0.5299, 0.3933], ["Si", 0.2361, 0.7321, 0.399], ["Si", 0.5108, 0.0291, 0.394], ["Si", 0.7222, 0.225, 0.3953], ["Si", 0.4864, 0.4714, 0.3965], ["Si", 0.7744, 0.7723, 0.3923], ["Si", 0.1219, 0.3781, 0.3555], ["Si", 0.3732, 0.1299, 0.354], ["Si", 0.1281, 0.8731, 0.3584], ["Si", 0.3817, 0.6272, 0.3601], ["Si", 0.6277, 0.3732, 0.356], ["Si", 0.8736, 0.1228, 0.3583], ["Si", 0.6225, 0.8799, 0.3579], ["Si", 0.8799, 0.6291, 0.355], ["Si", 0.997, 0.249, 0.3176], ["Si", 0.2487, 0.9988, 0.3172], ["Si", 0.0047, 0.7535, 0.316], ["Si", 0.2548, 0.5032, 0.3176], ["Si", 0.5006, 0.2531, 0.3154], ["Si", 0.7492, 0.0003, 0.317], ["Si", 0.5012, 0.7512, 0.3181], ["Si", 0.7524, 0.5007, 0.3172], ["Si", 0.125, 0.125, 0.2773], ["Si", 0.375, 0.375, 0.2773], ["Si", 0.125, 0.625, 0.2773], ["Si", 0.375, 0.875, 0.2773], ["Si", 0.625, 0.125, 0.2773], ["Si", 0.875, 0.375, 0.2773], ["Si", 0.625, 0.625, 0.2773], ["Si", 0.875, 0.875, 0.2773], ["Si", 0.0, 0.0, 0.2377], ["Si", 0.25, 0.25, 0.2377], ["Si", 0.0, 0.5, 0.2377], ["Si", 0.25, 0.75, 0.2377], ["Si", 0.5, 0.0, 0.2377], ["Si", 0.75, 0.25, 0.2377], ["Si", 0.5, 0.5, 0.2377], ["Si", 0.75, 0.75, 0.2377], ["Si", 0.125, 0.375, 0.1981], ["Si", 0.375, 0.125, 0.1981], ["Si", 0.125, 0.875, 0.1981], ["Si", 0.375, 0.625, 0.1981], ["Si", 0.625, 0.375, 0.1981], ["Si", 0.875, 0.125, 0.1981], ["Si", 0.625, 0.875, 0.1981], ["Si", 0.875, 0.625, 0.1981], ["Si", 0.0, 0.25, 0.1585], ["Si", 0.25, 0.0, 0.1585], ["Si", 0.0, 0.75, 0.1585], ["Si", 0.25, 0.5, 0.1585], ["Si", 0.5, 0.25, 0.1585], ["Si", 0.75, 0.0, 0.1585], ["Si", 0.5, 0.75, 0.1585], ["Si", 0.75, 0.5, 0.1585], ["Si", 0.125, 0.125, 0.1188], ["Si", 0.375, 0.375, 0.1188], ["Si", 0.125, 0.625, 0.1188], ["Si", 0.375, 0.875, 0.1188], ["Si", 0.625, 0.125, 0.1188], ["Si", 0.875, 0.375, 0.1188], ["Si", 0.625, 0.625, 0.1188], ["Si", 0.875, 0.875, 0.1188], ["Si", 0.9933, 0.0022, 0.0784], ["Si", 0.2561, 0.2497, 0.0775], ["Si", 0.0011, 0.4971, 0.078], ["Si", 0.2486, 0.7527, 0.08], ["Si", 0.5025, 0.9969, 0.079], ["Si", 0.7508, 0.2498, 0.0791], ["Si", 0.4975, 0.4989, 0.0806], ["Si", 0.7541, 0.7451, 0.0799], ["Si", 0.1283, 0.3743, 0.0372], ["Si", 0.3858, 0.1211, 0.0373], ["Si", 0.1187, 0.8727, 0.0405], ["Si", 0.3739, 0.6251, 0.042], ["Si", 0.6232, 0.3754, 0.0416], ["Si", 0.8661, 0.1263, 0.0365], ["Si", 0.6259, 0.8652, 0.0415], ["Si", 0.8749, 0.6223, 0.0381], ["Si", 0.0221, 0.2269, 0.9999], ["Si", 0.2272, 0.0165, 0.0046], ["Si", 0.0205, 0.7274, 0.9998], ["Si", 0.2317, 0.5286, 0.0013], ["Si", 0.5072, 0.2579, 0.9976], ["Si", 0.744, 0.9838, 0.9999], ["Si", 0.518, 0.7241, 0.0026], ["Si", 0.7226, 0.5182, 0.0023], ["O", 0.6671, 0.9466, 0.8893], ["Hf", 0.5711, 0.066, 0.9184], ["O", 0.9301, 0.6938, 0.8181], ["B", 0.2661, 0.2843, 0.8352], ["B", 0.7687, 0.8805, 0.8802], ["O", 0.9729, 0.7656, 0.6497], ["O", 0.0894, 0.1613, 0.6242], ["B", 0.2847, 0.02, 0.9286], ["B", 0.2953, 0.1969, 0.6724], ["O", 0.2231, 0.2479, 0.439], ["O", 0.2356, 0.9167, 0.7935], ["B", 0.6152, 0.8563, 0.7133], ["B", 0.5437, 0.5452, 0.9059], ["O", 0.8754, 0.1264, 0.6247], ["B", 0.1333, 0.0647, 0.6454], ["O", 0.7338, 0.9889, 0.5067], ["O", 0.9555, 0.9862, 0.4972], ["O", 0.837, 0.2659, 0.9058], ["O", 0.6382, 0.8801, 0.4566], ["O", 0.4189, 0.9909, 0.4282], ["O", 0.6056, 0.917, 0.6783], ["O", 0.136, 0.7207, 0.7931], ["B", 0.8464, 0.0462, 0.5055], ["B", 0.6229, 0.9559, 0.4905], ["O", 0.1489, 0.8044, 0.6899], ["O", 0.6362, 0.7003, 0.4942], ["O", 0.2758, 0.9606, 0.9635], ["B", 0.1603, 0.2982, 0.7234], ["B", 0.3142, 0.5135, 0.8459], ["B", 0.9752, 0.1879, 0.6095], ["O", 0.7965, 0.4853, 0.5732], ["Hf", 0.6862, 0.353, 0.9196], ["O", 0.2441, 0.204, 0.8646], ["O", 0.0192, 0.1067, 0.7968], ["O", 0.2509, 0.4071, 0.8402], ["B", 0.2615, 0.7263, 0.8748], ["O", 0.9646, 0.4694, 0.4321], ["O", 0.9837, 0.2721, 0.9564], ["O", 0.0749, 0.9533, 0.6445], ["Hf", 0.4982, 0.4012, 0.4926], ["O", 0.7642, 0.0521, 0.6981], ["O", 0.6225, 0.5259, 0.6106], ["O", 0.6354, 0.0146, 0.9691], ["O", 0.585, 0.2335, 0.9557], ["O", 0.6206, 0.6221, 0.9884], ["B", 0.1552, 0.1676, 0.8902], ["O", 0.7762, 0.2903, 0.4351], ["O", 0.6994, 0.8916, 0.7409], ["B", 0.3321, 0.667, 0.508], ["O", 0.3495, 0.7307, 0.6842], ["B", 0.0676, 0.8411, 0.6621], ["O", 0.1763, 0.995, 0.4867], ["O", 0.0288, 0.5349, 0.7852], ["O", 0.5013, 0.6603, 0.906], ["B", 0.0579, 0.0053, 0.4742], ["B", 0.0325, 0.6512, 0.799], ["O", 0.2115, 0.8149, 0.8517], ["B", 0.3052, 0.9546, 0.7629], ["B", 0.7878, 0.5583, 0.711], ["O", 0.0745, 0.4543, 0.4927], ["B", 0.2686, 0.8126, 0.7016], ["O", 0.539, 0.3428, 0.8264], ["O", 0.5087, 0.9783, 0.5025], ["O", 0.9635, 0.2769, 0.5822], ["B", 0.6697, 0.4985, 0.7661], ["B", 0.4912, 0.3128, 0.6647], ["O", 0.3708, 0.3767, 0.4009], ["O", 0.4109, 0.2466, 0.4779], ["O", 0.6268, 0.3971, 0.7458], ["O", 0.6444, 0.5024, 0.8875], ["O", 0.3978, 0.0355, 0.9123], ["O", 0.1087, 0.1953, 0.7402], ["B", 0.8894, 0.6763, 0.6571], ["Hf", 0.3424, 0.9232, 0.476], ["O", 0.9595, 0.9037, 0.806], ["O", 0.6196, 0.5278, 0.8006], ["B", 0.5394, 0.2306, 0.8434], ["O", 0.7194, 0.6966, 0.4306], ["O", 0.2417, 0.2893, 0.6937], ["B", 0.4183, 0.7292, 0.927], ["O", 0.2545, 0.6052, 0.8646], ["Hf", 0.8185, 0.309, 0.5502], ["B", 0.5498, 0.6582, 0.5177], ["B", 0.3901, 0.1393, 0.7977], ["O", 0.1314, 0.4135, 0.7373], ["O", 0.5409, 0.7573, 0.719], ["O", 0.3933, 0.3438, 0.9808], ["B", 0.7689, 0.3379, 0.4708], ["B", 0.5312, 0.4658, 0.8212], ["B", 0.6554, 0.3823, 0.7074], ["O", 0.449, 0.772, 0.9629], ["O", 0.7381, 0.4611, 0.6896], ["O", 0.5747, 0.643, 0.5565], ["B", 0.9553, 0.2521, 0.918], ["O", 0.8519, 0.1664, 0.5157], ["O", 0.5348, 0.4779, 0.4417], ["O", 0.1324, 0.6253, 0.4099], ["B", 0.9443, 0.0116, 0.7869], ["O", 0.127, 0.1223, 0.9935], ["B", 0.1926, 0.4922, 0.4933], ["B", 0.6807, 0.0161, 0.6702], ["B", 0.301, 0.2916, 0.4665], ["B", 0.471, 0.7102, 0.6891], ["O", 0.618, 0.1261, 0.4096], ["B", 0.5396, 0.5302, 0.6436], ["O", 0.3787, 0.0559, 0.7681], ["O", 0.715, 0.2244, 0.5883], ["O", 0.7872, 0.8419, 0.8427], ["O", 0.5947, 0.2944, 0.6866], ["O", 0.9796, 0.7604, 0.9549], ["O", 0.0305, 0.3213, 0.7914], ["B", 0.8927, 0.8444, 0.9446], ["O", 0.2861, 0.4094, 0.4851], ["O", 0.0442, 0.2249, 0.8911], ["O", 0.8624, 0.0307, 0.7575], ["O", 0.8517, 0.9173, 0.9742], ["O", 0.5259, 0.4276, 0.5528], ["O", 0.4429, 0.5976, 0.5034], ["O", 0.487, 0.4486, 0.9278], ["O", 0.3076, 0.2353, 0.8005], ["B", 0.0514, 0.2073, 0.7758], ["O", 0.6687, 0.0738, 0.6357], ["O", 0.8767, 0.8712, 0.4086], ["O", 0.0368, 0.0341, 0.4352], ["O", 0.2983, 0.517, 0.957], ["O", 0.8591, 0.8503, 0.9066], ["B", 0.5689, 0.5255, 0.5705], ["O", 0.2888, 0.7858, 0.4394], ["O", 0.5913, 0.2158, 0.8796], ["O", 0.758, 0.4449, 0.9626], ["O", 0.2219, 0.6065, 0.5054], ["O", 0.6728, 0.337, 0.4964], ["B", 0.1899, 0.8164, 0.8124], ["B", 0.0655, 0.4257, 0.7714], ["O", 0.1252, 0.6258, 0.9909], ["B", 0.7751, 0.9899, 0.7327], ["O", 0.871, 0.3954, 0.4886], ["O", 0.4875, 0.1335, 0.8234], ["O", 0.8656, 0.6416, 0.6949], ["O", 0.5327, 0.6355, 0.6631], ["O", 0.3112, 0.8934, 0.7284], ["B", 0.7618, 0.5473, 0.6041], ["B", 0.3927, 0.4372, 0.9546], ["O", 0.4325, 0.5326, 0.8338], ["O", 0.1784, 0.0703, 0.914], ["O", 0.7576, 0.5719, 0.7493], ["O", 0.2406, 0.0852, 0.6653], ["B", 0.9743, 0.4409, 0.4699], ["O", 0.3126, 0.7653, 0.9091], ["O", 0.3472, 0.7844, 0.5162], ["B", 0.6626, 0.7595, 0.4596], ["B", 0.7531, 0.1437, 0.6158], ["B", 0.8904, 0.8118, 0.8226], ["O", 0.8212, 0.6256, 0.6274], ["O", 0.4705, 0.4292, 0.6499], ["O", 0.4113, 0.2187, 0.659]]}, "definitions": "The barrier for holes is the channel's valence edge less the insulator's, and that for electrons is the insulator's conduction edge less the channel's. By our own rule, the glass's valence edge passes over one filled level for every 20 anions, which in oxides usually puts it 0.2 to 0.7 eV under the highest, and with nitrogen can put it further. Its conduction edge passes over up to as many empty levels that are spread over fewer than ten atoms.", "run_times": ["r²SCAN and HSE06 on the channel's crystal in our DFT code (8 atoms): 26 s on 16 vCPUs (Intel Xeon).", "melt, quench and vibrations of the glass with PET-MAD, 6 runs (125 atoms): 3,006 to 3,530 s each on 4 vCPUs (AMD EPYC, Intel Xeon).", "r²SCAN relaxation of the glass in our DFT code, 6 runs (125 atoms): 363 to 659 s each on 16 vCPUs (AMD EPYC).", "levels of the glass in our DFT code, once with HSE06 and twice with dielectric-dependent PBE0, 6 runs (125 atoms): 236 to 703 s each on 16 vCPUs (AMD EPYC, Intel Xeon).", "melt and quench of the insulator on the channel with PET-MAD, 10 runs (244 atoms): 592 to 1,449 s each on 16 vCPUs (AMD EPYC, Intel Xeon).", "r²SCAN relaxation of the stack in our DFT code, 10 runs (244 atoms): 160 to 281 s each on 16 vCPUs (AMD EPYC, Intel Xeon)."]}